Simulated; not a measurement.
{"series": "A molecule breaks one of a surface atom's bonds (the etchant: HF; the surface: β-Si₃N₄(0001) with 6.0 OH and 6.0 NH per nm²; the site: 1; the bond: to *N (a back bond); the atom's end groups: F; the atom's bonds to the solid: 3)", "what_changes": "the proton's relay", "about": "These values are gathered from the members' own records, and the series may have further members that aren't given here. A pair of members is compared in the methods that have both. The methods disagree on it if two put it in opposite orders, each by more than any stated margin, and it's otherwise too close to tell if one is within that margin. Signs are counted likewise. A percentage is null where the mean size is within the margin. Agreement between methods doesn't show that they're right.", "quantities": [{"quantity": "the barrier from the lowest earlier minimum on the surface to the saddle, in eV"}, {"quantity": "the largest rise on the whole way from the reactants to the products, any desorption included, in eV"}, {"quantity": "the saddle's energy from the gas, in eV"}, {"quantity": "the adsorption energy, in eV", "methods_and_checks": ["Plane-wave PAW DFT on slabs in VASP 6.6.1, with no zero-point terms. A learned potential proposed the structures, r²SCAN+rVV10 converged them, and any other method is a single point on those. Where 17 saddles from the same search were set against experiments, mostly for small molecules on silicon and metals, r²SCAN+rVV10's energy from the gas was off by 0.38 eV on average (70% of their mean size), and too low in 16. Against seven measured activation energies of eliminations from silanes, halodisilanes and germanes in the gas, r²SCAN+rVV10 with zero-point terms was off by 0.18 eV on average (8%), and missed our mark on the changes between like reactions (0.28 eV off, or about 100% of their mean size). On those molecules ωB97M-V (7%) and CCSD(T) (5%) met our marks. The highest step of one atom's removal didn't predict the measured activation energies of eight whole etches of Si and SiO₂, and missed our mark. Three of those, all by halogens or their atoms, had a stage for which no path to a stable product was found, and the other five were off by 0.8 eV on average (about 80%). These checks, and any counts of repeated searches, are from calculations in our DFT code, another code. The quickest 26 of 28 steps that were searched afresh in both codes had the same sort of outcome, though in one a search found only a part of the path. Their r²SCAN+rVV10 barriers and other energies differed by a mean 0.018 eV (under 2%), and by at most 0.05 eV but for two reaction energies (0.13 and 0.28 eV), whose searches probably found different products. The other 2 weren't compared. RPBE has no dispersion term, so can put a state that dispersion binds, as it does a large adsorbed molecule, far too high. The methods' agreement is therefore also counted without it. A value “on a cluster” is a hybrid's on the slab, corrected to the named method on a cluster that is cut from it, and so isn't independent of that hybrid's."], "members": [{"member": "HF", "note": "Its own record lists a doubt.", "r²SCAN+rVV10": -1.19, "CCSD(T) on a cluster": -0.92, "HSE06-D3(BJ)": -1.04, "rev-vdW-DF2": -1.06, "RPBE": -0.51, "ωB97M-V on a cluster": -1.0}, {"member": "NH₃", "note": "Its own record lists a doubt. In its adsorbed complex a proton is shared or has passed to a base.", "r²SCAN+rVV10": -1.52, "CCSD(T) on a cluster": -1.15, "HSE06-D3(BJ)": -1.36, "rev-vdW-DF2": -1.43, "RPBE": -0.76, "ωB97M-V on a cluster": -1.26}, {"member": "a group of the surface", "note": "Its own record lists a doubt.", "r²SCAN+rVV10": -0.63, "CCSD(T) on a cluster": -0.51, "HSE06-D3(BJ)": -0.56, "rev-vdW-DF2": -0.58, "RPBE": -0.3, "ωB97M-V on a cluster": -0.54}, {"member": "none", "note": "Its own record lists a doubt.", "r²SCAN+rVV10": -0.63, "CCSD(T) on a cluster": -0.51, "HSE06-D3(BJ)": -0.56, "rev-vdW-DF2": -0.58, "RPBE": -0.3, "ωB97M-V on a cluster": -0.54}], "agreement": {"margin": 0.03, "all methods but CCSD(T) on a cluster and RPBE and ωB97M-V on a cluster": {"on_each_member's_sign": {"agree": 4, "disagree": 0}, "on_each_pair's_order": {"agree": 5, "disagree": 0, "too_close_to_tell": 1}}, "all methods": {"on_each_member's_sign": {"agree": 4, "disagree": 0}, "on_each_pair's_order": {"agree": 5, "disagree": 0, "too_close_to_tell": 1}}, "HSE06-D3(BJ) against r²SCAN+rVV10": {"on_each_member's_sign": {"agree": 4, "disagree": 0}, "on_each_pair's_order": {"agree": 5, "disagree": 0, "too_close_to_tell": 1}, "mean_difference": 0.112, "mean_absolute_difference_as_percent_of_the_mean_size": 11.3, "mean_absolute_difference_in_changes_between_members_as_percent_of_their_mean_size": 10.8}, "rev-vdW-DF2 against r²SCAN+rVV10": {"on_each_member's_sign": {"agree": 4, "disagree": 0}, "on_each_pair's_order": {"agree": 5, "disagree": 0, "too_close_to_tell": 1}, "mean_difference": 0.08, "mean_absolute_difference_as_percent_of_the_mean_size": 8.1, "mean_absolute_difference_in_changes_between_members_as_percent_of_their_mean_size": 8.7}, "CCSD(T) on a cluster against r²SCAN+rVV10": {"on_each_member's_sign": {"agree": 4, "disagree": 0}, "on_each_pair's_order": {"agree": 5, "disagree": 0, "too_close_to_tell": 1}, "mean_difference": 0.22, "mean_absolute_difference_as_percent_of_the_mean_size": 22.2, "mean_absolute_difference_in_changes_between_members_as_percent_of_their_mean_size": 27.9}, "RPBE against r²SCAN+rVV10": {"on_each_member's_sign": {"agree": 4, "disagree": 0}, "on_each_pair's_order": {"agree": 5, "disagree": 0, "too_close_to_tell": 1}, "mean_difference": 0.525, "mean_absolute_difference_as_percent_of_the_mean_size": 52.9, "mean_absolute_difference_in_changes_between_members_as_percent_of_their_mean_size": 50.8}, "ωB97M-V on a cluster against r²SCAN+rVV10": {"on_each_member's_sign": {"agree": 4, "disagree": 0}, "on_each_pair's_order": {"agree": 5, "disagree": 0, "too_close_to_tell": 1}, "mean_difference": 0.157, "mean_absolute_difference_as_percent_of_the_mean_size": 15.9, "mean_absolute_difference_in_changes_between_members_as_percent_of_their_mean_size": 18.9}}}, {"quantity": "the reaction energy, in eV", "methods_and_checks": ["Plane-wave PAW DFT on slabs in VASP 6.6.1, with no zero-point terms. A learned potential proposed the structures, r²SCAN+rVV10 converged them, and any other method is a single point on those. Where 17 saddles from the same search were set against experiments, mostly for small molecules on silicon and metals, r²SCAN+rVV10's energy from the gas was off by 0.38 eV on average (70% of their mean size), and too low in 16. Against seven measured activation energies of eliminations from silanes, halodisilanes and germanes in the gas, r²SCAN+rVV10 with zero-point terms was off by 0.18 eV on average (8%), and missed our mark on the changes between like reactions (0.28 eV off, or about 100% of their mean size). On those molecules ωB97M-V (7%) and CCSD(T) (5%) met our marks. The highest step of one atom's removal didn't predict the measured activation energies of eight whole etches of Si and SiO₂, and missed our mark. Three of those, all by halogens or their atoms, had a stage for which no path to a stable product was found, and the other five were off by 0.8 eV on average (about 80%). These checks, and any counts of repeated searches, are from calculations in our DFT code, another code. The quickest 26 of 28 steps that were searched afresh in both codes had the same sort of outcome, though in one a search found only a part of the path. Their r²SCAN+rVV10 barriers and other energies differed by a mean 0.018 eV (under 2%), and by at most 0.05 eV but for two reaction energies (0.13 and 0.28 eV), whose searches probably found different products. The other 2 weren't compared. RPBE has no dispersion term, so can put a state that dispersion binds, as it does a large adsorbed molecule, far too high. The methods' agreement is therefore also counted without it. A value “on a cluster” is a hybrid's on the slab, corrected to the named method on a cluster that is cut from it, and so isn't independent of that hybrid's. A relay comes back unchanged, so it can't change this energy. Any differences here only show which forms of the surface and the product each case's search found."], "members": [{"member": "HF", "note": "Its own record lists a doubt. It's to the lowest product found, which is at another bond or site than the path. The path's own is -0.13 eV in r²SCAN+rVV10.", "r²SCAN+rVV10": -0.28, "HSE06-D3(BJ)": -0.1, "rev-vdW-DF2": -0.14, "RPBE": 0.12}, {"member": "NH₃", "note": "Its own record lists a doubt. In its adsorbed complex a proton is shared or has passed to a base. It's to the lowest product found, which is at another bond or site than the path. The path's own is -0.13 eV in r²SCAN+rVV10.", "r²SCAN+rVV10": -0.28, "HSE06-D3(BJ)": -0.1, "rev-vdW-DF2": -0.14, "RPBE": 0.12}, {"member": "a group of the surface", "note": "Its own record lists a doubt. It's to the lowest product found, which is at another bond or site than the path. The path's own is +0.10 eV in r²SCAN+rVV10.", "r²SCAN+rVV10": -0.28, "HSE06-D3(BJ)": -0.1, "rev-vdW-DF2": -0.14, "RPBE": 0.12}, {"member": "none", "note": "Its own record lists a doubt. It's to the lowest product found, which is at another bond or site than the path. The path's own is +0.08 eV in r²SCAN+rVV10.", "r²SCAN+rVV10": -0.28, "HSE06-D3(BJ)": -0.1, "rev-vdW-DF2": -0.14, "RPBE": 0.12}], "agreement": {"margin": 0.03, "all methods but RPBE": {"on_each_member's_sign": {"agree": 4, "disagree": 0}, "on_each_pair's_order": {"agree": 0, "disagree": 0, "too_close_to_tell": 6}}, "all methods": {"on_each_member's_sign": {"agree": 0, "disagree": 4}, "on_each_pair's_order": {"agree": 0, "disagree": 0, "too_close_to_tell": 6}}, "HSE06-D3(BJ) against r²SCAN+rVV10": {"on_each_member's_sign": {"agree": 4, "disagree": 0}, "on_each_pair's_order": {"agree": 0, "disagree": 0, "too_close_to_tell": 6}, "mean_difference": 0.18, "mean_absolute_difference_as_percent_of_the_mean_size": 64.3, "mean_absolute_difference_in_changes_between_members_as_percent_of_their_mean_size": null}, "rev-vdW-DF2 against r²SCAN+rVV10": {"on_each_member's_sign": {"agree": 4, "disagree": 0}, "on_each_pair's_order": {"agree": 0, "disagree": 0, "too_close_to_tell": 6}, "mean_difference": 0.14, "mean_absolute_difference_as_percent_of_the_mean_size": 50.0, "mean_absolute_difference_in_changes_between_members_as_percent_of_their_mean_size": null}, "RPBE against r²SCAN+rVV10": {"on_each_member's_sign": {"agree": 0, "disagree": 4}, "on_each_pair's_order": {"agree": 0, "disagree": 0, "too_close_to_tell": 6}, "mean_difference": 0.4, "mean_absolute_difference_as_percent_of_the_mean_size": 142.9, "mean_absolute_difference_in_changes_between_members_as_percent_of_their_mean_size": null}}}]}